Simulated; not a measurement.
{"formula": "K3BiOs2O9", "space_group": "P-3m1", "property": "Bader charges", "method": {"name": "r²SCAN, with Bader's analysis of the density", "program": "our DFT code", "known_error": "In our tests on over 100 crystals, our DFT code's and VASP's mean charges of an element differed by 0.01 e in the median, and by about 0.3 e at most, in perchlorates, where our DFT code's match a calculation with all the electrons."}, "notes": ["Sites are numbered by element in the order of the structure's list, and are given only where an element's atoms differ by 0.05 e or more.", "A Bader charge is not an oxidation state: in a salt it's usually smaller, and in an alloy it also counts how the atoms share the space.", "Our own script averages the atoms' charges, and gives any maximum of the density on a bond between two like atoms of a non-metal or metalloid to those atoms.", "Electrons between the atoms, as in an electride, count as an atom's unless the density has a maximum there.", "The values leave out spin–orbit coupling.", "The remaining notes are on the crystal's structure and ground state.", "Without a U, r²SCAN can turn an insulating oxide or halide with moments into a metal.", "The magnetic orders were compared without spin–orbit coupling, which is strong on Os, and can change which is lowest.", "r²SCAN can give a metal moments that are too large, or that the real one lacks, and can choose the wrong order."], "structure": {"cell": {"a": 5.722, "c": 7.176}, "sites": [["K", "1a", 0, 0, 0], ["K", "2d", "1/3", "2/3", 0.3337], ["Bi", "1b", 0, 0, 0.5], ["Os", "2d", "1/3", "2/3", 0.852], ["O", "3e", 0.5, 0, 0], ["O", "6i", 0.1803, 0.8197, 0.6991]], "relaxed_in": "r²SCAN", "starting_structure": "a calculated one from the Alexandria database"}, "values": {"mean_charges_e": {"K": 0.85, "Bi": 2.09, "Os": 2.54, "O": -1.08}, "charges_of_unlike_sites_e": {"O1": -1.04, "O2": -1.1}, "mean_basin_volumes_Å3": {"K": 16.6, "Bi": 16.2, "Os": 10.1, "O": 13.0}}, "ground_state": {"method": "r²SCAN", "program": "our DFT code", "energy_above_hull_meV_per_atom": 57, "magnetic_order": "antiferromagnetic"}, "run_times": {"this_property": ["Our DFT code, r²SCAN single point with Bader charges (30 atoms, 243 k-points, spin-polarised): 45 s on 16 vCPUs (Intel Xeon)."]}}